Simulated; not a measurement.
{"formula": "K3CePu2Se6", "space_group": "C2/m", "property": "band gap", "method": {"name": "HSE06, without phonons or spin–orbit coupling", "program": "dft", "known_error": "We have no test on such magnets, and in our tests on four magnetic dioxides of actinides HSE06 missed the measured gap by 0.3 eV on average."}, "notes": ["The least direct gap is taken within one spin.", "Spin–orbit coupling, which is left out, splits a partly filled f shell, and may change this gap markedly.", "Coordinates of k are in the reciprocal axes of the conventional cell.", "The remaining notes are on the crystal's structure and ground state.", "r²SCAN leaves the 4f electron of trivalent Ce at the Fermi level, which can make an insulator a metal. A partly filled 4f shell has several states in r²SCAN, and a calculation can end in one that is up to 0.1 eV per atom above the lowest.", "A partly filled 5f shell has several states in r²SCAN, and a calculation can end in one that is up to 0.1 eV per atom above the lowest, with another gap and another ranking of the magnetic orders.", "r²SCAN puts the filled 5f levels of plutonium too high and the empty ones too low, so the real gap may be much wider than r²SCAN's.", "r²SCAN+rVV10 can choose the wrong magnetic order, or give one to a crystal that really has none."], "caution": "The crystal's structure or ground state is in some doubt; see the notes after the results.", "values": {"band_gap_eV": 2.01, "gap_type": "indirect", "valence_top_at": "Γ", "conduction_bottom_at": "zone-boundary point k = (0.5, 0.5, −0.5)", "least_direct_gap_eV": 2.29, "least_direct_gap_at": "Γ", "band_gap_with_spin_orbit_eV": null}, "structure": {"cell": {"a": 7.454, "b": 13.026, "c": 7.92, "beta": 108.46}, "sites": [["K", "2a", 0, 0, 0], ["K", "4g", 0, 0.334, 0], ["Ce", "2d", 0, 0.5, 0.5], ["Pu", "4h", 0, 0.1668, 0.5], ["Se", "4i", 0.2323, 0, 0.7112], ["Se", "8j", 0.239, 0.3316, 0.7113]], "relaxed_in": "r²SCAN+rVV10", "starting_structure": "a calculated one from the Alexandria database"}, "ground_state": {"method": "r²SCAN+rVV10", "program": "dft", "energy_above_hull_meV_per_atom": 0, "band_gap_eV": 0.3, "band_gap_with_spin_orbit_eV": 0.38, "magnetic_order": "ferromagnetic", "kind_of_order_is_decided_in_this_method": false}, "notes_on_the_results": {"notes": ["Both edges belong to the majority spin.", "HSE06 with spin–orbit coupling isn't set up here for magnets. The change that the coupling makes in r²SCAN+rVV10 would leave a gap of 2.09 eV, but what it does to this partly filled shell there needn't hold in HSE06.", "The remaining notes are on the crystal's structure and ground state.", "The ground state's moments on plutonium are the spins alone, without the orbital moments that spin–orbit coupling brings. The real moments on plutonium, and their order, may be quite different, or they may vanish.", "The magnetic order is undecided, since the lowest states are too close to rank with confidence.", "A run with spin–orbit coupling can settle in several states, so it was started both afresh and from the saved density of a run without the coupling. The start from the density gives the values with the coupling, since it ended 27 meV per Ce or Pu atom below the fresh start, which had a gap of 0.35 eV. These starts can't rule out a still lower state. Each run that read the density was on the DFT code, and its time includes a repeat of the run that saved it."]}, "run_times": {"this_property": ["HSE06 single point with band energies, 2 runs (12 atoms, 3×3×3 k-mesh, bands at 5 k-points, spin-polarised): 21 to 64 min each on 16 vCPUs.", "PBEsol+U single point, 2 runs (12 atoms, 8 k-points, spin-polarised): 39 s to 6.0 min each on 4 vCPUs (Intel Xeon).", "PBEsol+U search for the lowest filling of the orbitals (12 atoms, 8 k-points, spin-polarised, light settings): 18 min on 4 vCPUs (Intel Xeon).", "Together these used 24 vCPU-hours."]}}